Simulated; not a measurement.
{"formula": "DyNbO4", "space_group": "I4_1/a", "property": "elastic stiffness", "method": {"name": "r²SCAN, from the stresses under strains of about 1% with the atoms relaxed, at 0 K", "program": "our DFT code", "known_error": "In our tests of r²SCAN on semiconductors and insulators without moments, the bulk modulus was typically 6% from the measured one (167 crystals), and the shear modulus 4%, mostly too high (57)."}, "notes": ["The constants are the independent ones, in Voigt's notation, with x along a and y in the plane of a and b.", "With 4f held in the core, any softening from those electrons' order or their response to a strain is left out. In our tests on 19 such crystals of trivalent lanthanides, eight of them elements, the bulk modulus was typically 4% from the measured one.", "The remaining notes are on the crystal's structure and ground state.", "Dy is calculated as trivalent, with its 4f electrons held in the core, so their moment and levels are left out. Its PAW file is pslibrary's, regenerated with an added f projector that was set by agreement with VASP.", "The gap in r²SCAN is usually too narrow, but the 4f levels that are left out, above all Pr's and Tb's, can really lie inside a wide gap, and make the real one narrower still."], "values": {"bulk_modulus_GPa": null, "shear_modulus_GPa": null, "young_modulus_GPa": null, "poisson_ratio": null, "elastically_stable": false, "elastic_constants_GPa": {"C11": 272, "C12": 132, "C13": 75.3, "C33": 227, "C44": 40.7, "C66": 5.7, "C16": 53.3}, "density_g_per_cm3": 7.18}, "structure": {"origin_choice": 2, "cell": {"a": 5.191, "c": 10.965}, "sites": [["Dy", "4a", 0, 0.25, 0.125], ["Nb", "4b", 0, 0.25, 0.625], ["O", "16f", 0.1778, 0.0003, 0.2852]], "relaxed_in": "r²SCAN", "starting_structure": "a calculated one from the Materials Project"}, "ground_state": {"method": "r²SCAN", "program": "our DFT code", "energy_above_hull_meV_per_atom": 0, "magnetic_order_without_4f_moments": "none"}, "notes_on_the_results": {"notes": ["The crystal is mechanically unstable, and has no moduli: a strain in the proportions ε₁ = −0.3, ε₂ = 0.3, ε₆ = 1 lowers its energy."]}, "run_times": {"this_property": ["Our DFT code, r²SCAN relaxation in a fixed cell for the elastic constants, 3 runs (12 atoms, 128 k-points): from 6 s to 9 s (both of those: 5 steps) on 16 vCPUs (AMD EPYC), summing to 21 s.", "Our DFT code, r²SCAN relaxation in a fixed cell for the elastic constants, 2 runs (12 atoms, 128 k-points): 9 s (1 step) and 37 s (5 steps) on 4 vCPUs (Intel Xeon 6975P-C).", "Together these used 8.7 vCPU-minutes."]}}